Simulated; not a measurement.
{"step": "Co(PF3)3* → Co(PF3)2* + PF3*", "face": "CoSi₂(111)", "about": "Part of a network of reactions for the thermal atomic layer deposition of CoSi2 on itself. The slab was cut from the crystal at rev-vdW-DF2's lattice (a = 5.349 Å), and is 10.7 Å thick, with its lowest 50% of atoms held and Si outermost. In rev-vdW-DF2 it had the lowest surface energy of 18 endings of 9 low-index faces that aren't polar, each in its smallest cell, at chemical potentials midway between those of the film's equilibria with its two neighbouring solids. In rev-vdW-DF2's tests of this slab with Cl, CO and an adatom, a finer k-mesh than the energies' moved an energy of adsorption by up to 0.02 eV (1.6%), a wider cell (where the site was the same) by 0.01 eV (1.2%), and more held layers by 0.09 eV (7.5%), where the percentages are of those energies' mean size.", "method": "Plane-wave PAW DFT in our DFT code. rev-vdW-DF2 made the structures and vibrations, from starts that learned potentials proposed, and r²SCAN+rVV10, optB88-vdW and RPBE are single points on those structures. optB88-vdW is close kin to rev-vdW-DF2, so their agreement shows little, and RPBE has no dispersion, so it binds large fragments too weakly. A star marks what is adsorbed. Each fragment is alone in its cell on a clean face, where a film that grows is crowded and rough. Energies are electronic, with no zero-point energy unless they say so. The slab is Co48Si96, with its lowest 72 atoms held, in a cell of 1.49 nm² by 27.5 Å, with a dipole correction. Its k-mesh is 2×2 shifted for structures and 3×3 shifted for energies, which are extrapolated from a Gaussian smearing of 0.2 eV. Each energy had a search for lower electronic states. rev-vdW-DF2's also tested for a magnet, and the other methods have spin only where it found one. Wavenumbers are with the slab held still, so by the reduced mass the stretch of a bond to one of its atoms is too low, by up to about half where that atom is much the lighter. Reactants and products are each at their lowest found, and apart, from runs that aren't among those timed here. Atoms count as bonded within 1.22 times the sum of their covalent radii plus 0.1 Å, and hollows of different stacking aren't told apart.", "search": "The learned potential PET-MAD began 18 scans and 40 guesses with the bonds half made, and refined the lowest, which it also tried at 24 other places. Another learned potential climbed from 32 copies of the lowest tops. A second search began from a low pose of Co(PF3)3* that DFT had relaxed, and DFT also tried pulling that apart. DFT tried 2 of the lowest paths, and a lower one may exist. Moves between sites and conformers are taken to be faster than the step. One calculator jumped between all these structures, which is the likely cause of any warning on its trajectory's energy.", "known_errors": ["Against 15 barriers of small molecules on Ru, Rh, Ir and NiAl, derived from measurements (three are those of functionals that match molecular beams, one of them RPBE), the mean absolute error was 0.41 eV (46% of the mean size) in rev-vdW-DF2, 0.50 (55%) in r²SCAN+rVV10, 0.35 (39%) in optB88-vdW and 0.16 (18%) in RPBE. On average rev-vdW-DF2 put the 7 from the gas 0.56 eV (77%) too low, the 5 splittings on the surface 0.29 eV (31%) too low and the 3 recombinations 0.28 eV (22%) too high. In rev-vdW-DF2, 29 differences between them of over 0.2 eV (0.87 on average) were 58% off, and 86% had the right sign. So rev-vdW-DF2 missed our pass mark (0.2 eV and 25%, with differences under 50% off and 85% right in sign). RPBE met it. Trends between faces are barely tested. No measured case had a halogen, a precursor or a large ligand, or was on Mo or a silicide.", "In all 26 whole reactions that were checked against tabulated enthalpies (of metal halides, carbonyls and RuO₄), all four methods put the way from the gaseous precursor to the film too far uphill, by a mean 1.6 to 1.9 eV a molecule (47% to 57% of the mean size). Their spread doesn't show this error, and how it's shared among the steps is unknown.", "A random 162 steps were searched again on PET-MAD alone, about three times as hard and from another seed. In rev-vdW-DF2 its top was over 0.1 eV lower (about 14% of a typical barrier) in 24, and that much higher in 11. Only 10 of the lower ones were converged saddles that lead to the products, and those were at most 0.5 eV lower.", "As a test of the program alone, VASP made r²SCAN+rVV10 single points on the same structures for 1099 steps of smaller fragments without spin. Its barriers differed from our DFT code's by a mean 0.004 eV (0.6% of their mean size), and by at most 0.03."], "outcome": "On the lowest proposed path DFT found no saddle, and its start relaxed straight to the products. The top is no stationary point: DFT relaxed it with its reacting coordinates held where PET-MAD's path was highest, and with springs on any other bond within the adsorbate that was about to part.", "top_above_the_reactants_eV": {"r²SCAN+rVV10": -0.14, "optB88-vdW": 0.47, "RPBE": 0.5}, "reaction_energy_eV": {"rev-vdW-DF2": -1.08, "r²SCAN+rVV10": -1.54, "optB88-vdW": -0.87, "RPBE": -1.08, "range": "0.67 eV, 59% of their mean size (0.67 eV without RPBE)", "signs": "agree"}, "rates": {"about": "By transition-state theory, at kT/h over the highest in free energy of the top and the two sides, with no tunnelling, diffusion or count of equivalent paths. Where two fragments meet, a constant is per site, and is to be multiplied by both coverages. The adsorbate's atoms vibrate harmonically on a rigid slab, with imaginary modes and those under 50 cm⁻¹ raised to that, which understates the entropy of what is loosely bound.", "°C": [200, 300, 400], "forward": {"rev-vdW-DF2_zero_point_change_to_the_top_eV": -0.01, "rev-vdW-DF2_prefactor_over_the_top_at_300_°C_per_s": "1.9e+12", "log10_rate_constant_per_s": {"rev-vdW-DF2": [9.6, 10.1, 10.4], "r²SCAN+rVV10": [13.0, 13.1, 13.1], "optB88-vdW": [7.4, 8.3, 8.9], "RPBE": [7.1, 8.0, 8.7], "range": [5.9, 5.1, 4.4], "range_without_RPBE": [5.6, 4.8, 4.2]}}, "backward": {"rev-vdW-DF2_zero_point_change_to_the_top_eV": -0.02, "rev-vdW-DF2_prefactor_over_the_top_at_300_°C_per_s": "4.0e+12", "log10_rate_constant_per_s": {"rev-vdW-DF2": [-1.5, 1.0, 2.8], "r²SCAN+rVV10": [-3.0, -0.1, 2.0], "optB88-vdW": [-1.4, 1.1, 2.8], "RPBE": [-4.0, -1.1, 1.0], "range": [2.6, 2.2, 1.8], "range_without_RPBE": [1.6, 1.2, 0.8]}}}, "in_rev-vdW-DF2": {"apart": {"Co(PF3)3*": "Co to 1 Co and 3 Si", "Co(PF3)2*": "Co to 2 Co and 4 Si", "PF3*": "P to 1 Co"}, "along_the_path": {"top": {"eV_against_the_top_on_the_structures_mesh": 0.0, "parting_Co1–P3_Å": 3.37, "bonded": "Co to 3 Co and 4 Si; P to 1 Co and 1 Si"}, "after": {"eV_against_the_top_on_the_structures_mesh": -0.42, "parting_Co1–P3_Å": 3.14, "bonded": "Co to 2 Co and 4 Si; P to 1 Co and 1 Si"}}, "at_the_top": {"bonds_to_the_slab_Å": {"Co1–Si(s)": [2.32, 2.58, 2.58, 2.59], "Co1–Co(s)": [2.71, 2.71, 2.76], "P3–Co(s)": [2.31], "P3–Si(s)": [2.39]}, "own_bonds_Å": {"F2–P3": 1.59, "P3–F4": 1.58, "P3–F5": 1.62, "Co1–P7": 2.09, "F6–P7": 1.58, "P7–F8": 1.58, "P7–F9": 1.58, "Co1–P11": 2.09, "F10–P11": 1.58, "P11–F12": 1.58, "P11–F13": 1.58}, "bader_charge_e": -0.44, "bader_charges_e": {"Co1": -0.05, "F2": -0.8, "P3": 2.1, "F4": -0.8, "F5": -0.78, "F6": -0.81, "P7": 2.34, "F8": -0.8, "F9": -0.78, "F10": -0.78, "P11": 2.34, "F12": -0.81, "F13": -0.8}, "work_function_eV": {"clean": 5.15, "with_it": 5.33}, "d_band_centre_of_the_bonded_atoms_when_clean_eV": -1.25, "largest_move_of_a_slab_atom_Å": 0.38, "wavenumbers_cm-1": "56i 21i 43 46 48 49 65 72 99 111 130 138 156 169 178 194 198 217 260 286 289 319 344 362 364 384 406 476 489 502 702 750 790 798 808 809 825 829 855", "structure_Å": "Co1 0.00 0.00 1.09; F2 -2.68 1.23 2.59; P3 -3.30 0.00 1.80; F4 -2.76 -1.29 2.55; F5 -4.62 0.03 2.74; F6 -0.04 -3.03 2.39; P7 0.34 -1.50 2.51; F8 1.85 -1.70 2.94; F9 -0.26 -1.32 3.96; F10 -0.13 1.30 3.97; P11 0.38 1.51 2.49; F12 -0.05 3.03 2.40; F13 1.91 1.75 2.85; Si(s) -0.24 0.00 -1.48; Co(s) -2.37 0.00 -0.31; Co(s) 0.87 -1.85 -0.69; Co(s) 0.87 1.84 -0.69; Si(s) -1.28 -1.94 -0.04; Si(s) 2.06 0.00 0.03; Si(s) -1.28 1.94 -0.03; Si(s) -4.72 0.00 -0.11"}}, "notes": ["Whatever has over nine atoms other than H is in a wider cell than the rest. Each energy is taken against its own cell's clean slab.", "Another path has a saddle in rev-vdW-DF2, at +0.53 eV from this top.", "In r²SCAN+rVV10 the top lies below the reactants or the products, so the barrier is only the rise to the higher of those."], "run_times": ["a search for a fragment's poses with the learned potential PET-MAD (157 atoms): 2,012 s on 16 vCPUs (AMD EPYC).", "a search for a step's saddles with the learned potential PET-MAD, 2 runs (157 atoms): 2,214 to 2,624 s each on 16 vCPUs (AMD EPYC, Intel Xeon).", "rev-vdW-DF2 search for a saddle and its ends in our DFT code, with the learned potential PET-MAD choosing the steps, 4 runs (157 atoms): 1,192 to 7,049 s each on 16 vCPUs (Intel Xeon).", "rev-vdW-DF2 relaxation of a slab in our DFT code (144 atoms): 66 s on 16 vCPUs (AMD EPYC).", "rev-vdW-DF2 single point on a slab in our DFT code, with a search for lower electronic states, 3 runs (144 to 157 atoms): 46 to 663 s each on 16 vCPUs (AMD EPYC).", "r²SCAN+rVV10 single point on a slab in our DFT code, with a search for lower electronic states, 2 runs (144 to 157 atoms): 336 to 345 s each on 16 vCPUs (AMD EPYC).", "optB88-vdW single point on a slab in our DFT code, with a search for lower electronic states, 2 runs (144 to 157 atoms): 86 to 118 s each on 16 vCPUs (AMD EPYC).", "RPBE single point on a slab in our DFT code, with a search for lower electronic states, 2 runs (144 to 157 atoms): 99 to 107 s each on 16 vCPUs (AMD EPYC, Intel Xeon).", "searches for saddles and their ends with a learned potential, and not DFT (157 atoms): 31 s on one shared H100.", "rev-vdW-DF2 force constants of an adsorbate by finite differences in our DFT code, 3 runs (157 atoms): 820 to 1,184 s each on 16 vCPUs (AMD EPYC, Intel Xeon)."]}